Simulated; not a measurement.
{"formula": "AuSnSe2", "space_group": "R-3m", "property": "optical response and colour of a metal", "method": {"name": "r²SCAN", "program": "dft", "known_error": "In our tests on 21 metals, its reflectance near 633 nm missed the measured one by 4 percentage points in the median, but by 19 to 28 in copper, TiN and AuAl₂, and in an earlier test by 38 in VN."}, "notes": ["The spectrum is that of independent particles, without local fields or spin–orbit coupling. The free electrons' damping isn't calculated, but taken as 0.1 eV. The transitions between bands are smeared by 0.1 eV, and their lifetimes, which would smooth peaks and dips, are left out.", "A reflectance is a flat surface's at normal incidence, and the colour is that of its mirror reflection in daylight. They and ε are means over polarisations. The film is free-standing and has that mean ε, and the sunlight is AM1.5G. The sphere is far smaller than the wavelength, and a value for a range is a mean over photon energy. The dip is the lowest clear local minimum from 390 to 750 nm, and its place is only rough.", "r²SCAN puts the filled d bands of Au too high, so any transitions from them begin too low, in a true metal by some tenths of an eV.", "The lowest plasmon is taken as the first energy at which ε₁ rises through zero with an ε₂ under 2, or under 5 if that zero is sharp. The strongest peak of energy loss can lie far higher. Over 8 eV ε₁ often grazes zero, so the plasmon can be many eV wide, and another zero could have counted. Its energy hasn't been tested against measurement."], "structure": {"cell": {"a": 4.046, "c": 19.257}, "sites": [["Au", "3a", 0, 0, 0], ["Sn", "3b", 0, 0, 0.5], ["Se", "6c", 0, 0, 0.2539]], "relaxed_in": "r²SCAN", "starting_structure": "a calculated one from the Alexandria database"}, "values": {"unscreened_plasma_energy_of_free_electrons_eV": 5.55, "least_unscreened_plasma_energy_over_polarisations_eV": 5.3, "polarisation_of_plasmon_and_onset": "none, as they are those of the mean ε", "lowest_plasmon_eV": 16.02, "interband_onset_eV": null, "reflectance_percent": {"450 nm": 63, "550 nm": 49, "633 nm": 43, "650 nm": 47}, "permittivity_at_633_nm": {"ε1": 4.3, "ε2": 14}, "dip_in_reflectance": {"wavelength_nm": 610, "reflectance_percent": 42}, "interband_ε2": {"0.5 eV": 3.8, "0.75 eV": 3.2, "1 eV": 12, "1.25 eV": 22, "1.5 eV": 20, "2 eV": 13, "3 eV": 21, "5 eV": 4.5}, "colour_CIELAB": {"L*": 75, "a*": -3, "b*": -13, "C*": 13}, "sunlight_absorbed_by_an_opaque_piece_percent": 44, "daylight_through_a_10_nm_film_percent": 22, "width_of_hyperbolic_range_eV": 0.0, "absorption_of_a_small_sphere_in_water_um2_per_um3": {"400 to 700 nm": 9.6, "700 to 1350 nm": 5.9}, "mean_interband_ε2_from_800_to_2500_nm": 13}, "ground_state": {"method": "r²SCAN", "program": "dft", "energy_above_hull_meV_per_atom": 125, "magnetic_order": "none"}, "notes_on_the_results": {"notes": ["The free electrons' plasma energy is 5.55 eV (5.7 across c and 5.3 along c). The mean ε₁ first rises through zero at 0.95 eV, but with an ε₂ of 13 that is too damped to count as a plasmon. The lowest zero that is sharp, or has little loss, is the plasmon at 16.02 eV.", "Up to 8 eV, the mean ε₂ of the transitions between bands has local peaks of 22 at 1.7 eV and 34 at 2.6 eV. It is already over 1 at 0.3 eV, the lowest energy that is looked at, so no onset is given. A clear window, in which it stays under 1 just above the plasmon, is looked for only where the plasmon lies under 5 eV.", "Between 0.5 and 5 eV, a small sphere of it in water absorbs with its most prominent peak at 1.92 eV, where its cross-section for each volume is 12 μm² per μm³ and ε is 2.1 + 14i for the polarisation that absorbs most. By 5 eV that cross-section has risen further, to 110. The sphere's plasmon needs ε₁ near −3.5 and a small ε₂.", "From 7.09 eV to 8 eV, the highest that is looked at, ε₁ is negative for one polarisation and positive for another. But to count as hyperbolic it has to be larger in size than ε₂ in both, and no such range is 0.05 eV wide. Within that stretch it comes nearest at 7.54 eV, where ε is −0.76 + 2.9i across c and 0.72 + 2.8i along c."]}, "run_times": {"this_property": ["r²SCAN single point with independent-particle optics (4 atoms, 864 k-points, 60 bands, k·p interpolation between the k-points): 52 s on 4 vCPUs (AMD EPYC)."]}}